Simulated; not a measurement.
{"formula": "CsPaH2Cl8", "space_group": "P-1", "property": "spin–orbit splittings at the band edges", "method": {"name": "r²SCAN with spin–orbit coupling", "program": "dft", "known_error": "In our tests on 11 semiconductors with no atom heavier than tellurium, r²SCAN's split-off energies were typically 5% under the measured ones (in Carrier and Wei, arXiv:cond-mat/0403409), while its gaps are usually too narrow, and its spin splittings have had only one test against measurement (Sakano et al., arXiv:1205.3005)."}, "notes": ["The bands, and so the gap, were made self-consistent with spin–orbit coupling, with no atom moved.", "The crystal has an inversion, which with time reversal keeps every level twofold, so no band's spins are split.", "Coordinates of k are in the reciprocal axes of the conventional cell.", "The remaining notes are on the crystal's structure and ground state.", "Few compounds of Pa have been made, so a missing competing phase is likelier than usual.", "Where empty 5f levels set the gap, that in r²SCAN+rVV10 can be far narrower than a hybrid functional's, and we haven't tested it against measurement.", "With spin–orbit coupling a gap in r²SCAN+rVV10 is usually too narrow, so it needn't be nearer the real one than the gap without."], "caution": "The crystal's structure or ground state is in some doubt; see the notes after the results.", "structure": {"cell": {"a": 6.46, "b": 6.364, "c": 8.215, "alpha": 81.78, "beta": 104.48, "gamma": 98.45}, "sites": [["Cs", "1a", 0, 0, 0], ["Pa", "1f", 0.5, 0, 0.5], ["H", "2i", 0.1629, 0.589, 0.7302], ["Cl", "2i", 0.2207, 0.5487, 0.8931], ["Cl", "2i", 0.3239, 0.3175, 0.3268], ["Cl", "2i", 0.1293, 0.7758, 0.4516], ["Cl", "2i", 0.5509, 0.8893, 0.2273]], "relaxed_in": "r²SCAN+rVV10", "starting_structure": "a calculated one from the Alexandria database"}, "values": {"r²SCAN_gap_without_the_coupling_eV": 2.91, "r²SCAN_gap_with_the_coupling_eV": 2.78, "valence_top_at": "near k = (0.15, 0.39, 0.36)", "conduction_bottom_at": "zone-boundary point k = (0, 0.5, 0.5)", "valence_spin_splitting_meV": 0, "valence_spin_splitting_coefficient_α_eV_Å": 0, "conduction_spin_splitting_meV": 0, "conduction_spin_splitting_coefficient_α_eV_Å": 0}, "ground_state": {"method": "r²SCAN+rVV10", "program": "dft", "energy_above_hull_meV_per_atom": 8, "magnetic_order": "none"}, "notes_on_the_results": {"notes": ["Without the coupling, neither edge is a threefold level that lies clear of the other bands, so no split-off energy is given.", "The remaining notes are on the crystal's structure and ground state.", "The crystal's relaxation moved far from the starting structure.", "The crystal's strongest bonds, judged by their lengths, formed chains before its relaxation, and now form a three-dimensional network."]}, "run_times": {"this_property": ["r²SCAN single point (12 atoms, 32 k-points): 17 s on 4 vCPUs (Intel Xeon).", "r²SCAN single point (12 atoms, 120 k-points): 5 s on 16 vCPUs (AMD EPYC).", "r²SCAN single point with band energies (12 atoms, 32 k-points, bands at 146 k-points): 26 s on 16 vCPUs (Intel Xeon).", "r²SCAN single point with band energies, 2 runs (12 atoms, 32 k-points): 22 s (bands at 15 k-points) and 29 s (bands at 38 k-points) on 4 vCPUs (Intel Xeon).", "r²SCAN+SOC single point with band energies (12 atoms, 32 k-points, with a search for the band edges over many further k-points): 19 s on 16 vCPUs (Intel Xeon).", "Together these used 18 vCPU-minutes."]}}